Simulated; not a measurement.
{"formula": "Ti3VGa2", "space_group": "Cmmm", "property": "magnetocrystalline anisotropy and orbital moments", "method": {"name": "r²SCAN with spin–orbit coupling, in the projected form, by second variation, summed by tetrahedra", "program": "dft", "known_error": "On 20 ferromagnetic metals in our tests, given their measured structures and orders, it had the measured easy direction for 16 and the anisotropy constant within a factor of two for 10, but another order can reverse its sign. r²SCAN has no unique form for spins that can tilt. On 60 random magnets with small cells, in the DFT code but with smearing, older PAW data and coarser k-meshes, the spin–orbit part in its multicollinear form, which we trust less, differed from the projected form's by a median of 21%, and had the other sign for 6. In the projected form, second variation came within 10% of self-consistent runs for 56 of the 58 of those that had both."}, "notes": ["The anisotropy is for 0 K, and includes the dipolar energy. We haven't tested the orbital moments against measurements.", "An element's sites are numbered as they come in the structure.", "The remaining notes are on the crystal's structure and ground state.", "r²SCAN can give a metal moments that are too large, or that the real one lacks, and can choose the wrong order."], "values": {"anisotropy_constant_MJ_per_m3": 0.023, "anisotropy_energy_meV_per_magnetic_atom": 0.013, "easy_axis": "a", "hard_axis": "c", "direction_is_clear_of_the_k_point_error": true, "spin_magnetisation_T": 0.08, "orbital_moments_μB": {"spins along a": {"Ti1": -0.002, "Ti2": -0.006, "V": -0.018}, "spins along b": {"Ti1": 0.001, "Ti2": -0.008, "V": -0.02}}}, "structure": {"cell": {"a": 4.175, "b": 12.844, "c": 3.493}, "sites": [["Ti", "2a", 0, 0, 0], ["Ti", "4i", 0, 0.3303, 0], ["V", "2c", 0.5, 0, 0.5], ["Ga", "4j", 0, 0.1561, 0.5]], "relaxed_in": "r²SCAN", "starting_structure": "a calculated one from the Alexandria database"}, "ground_state": {"method": "r²SCAN", "program": "dft", "energy_above_hull_meV_per_atom": 36, "magnetic_order": "ferromagnetic"}, "notes_on_the_results": {"notes": ["Spin–orbit coupling is added to the collinear state by second variation. In r²SCAN the spin moments within atomic spheres are Ti1 −0.12, Ti2 −0.42, V 1.58 μB. The magnetic atoms are taken to be those of V.", "The easiest direction is a. Spins along b cost 0.0133 meV per magnetic atom more, and along c, the hardest, 0.0267. The barrier between the first two is K = 0.0227 MJ/m³, to within about 0.0010 from the k-points and how they are summed.", "In meV per magnetic atom, the energy along b less that along a is made of −0.0066 from spin–orbit coupling in second variation with smearing, −0.0002 from removing the smearing and +0.0201 from the dipolar fields between the atoms (without a sample's shape). Half the change in each element's spin–orbit energy is Ti −0.0036, V −0.0019, Ga −0.0011. That splits what two elements cause together equally between them, and would add up to the first part if second order were exact.", "Orbital moments are means over a site's atoms, projected on orthogonalised (Löwdin) atomic orbitals, in second variation, and positive where parallel to the atom's spin.", "The anisotropy field 2|K|/M would be 0.74 T and the hardness 2.18, but no field, magnetic hardness or energy product is given as a value where μ₀M is under 0.2 T.", "The dipolar part is summed over the spin density of the run without spin–orbit coupling. It leaves out each atom's field on itself, taking an atom to be all the points that lie nearest to it. With touching spheres as the atoms, it would be +0.0202 meV per magnetic atom, in place of +0.0201.", "In its projected form, r²SCAN sees the spin density only along the direction that is being tested, so a tilt of the spins away from that direction has no exchange field.", "The finest k-mesh has 3,960 points. The directions' energies are summed on it by tetrahedra, which have no smearing but converge more slowly with the k-mesh. The density, the spin and orbital moments and the elements' shares have a Gaussian smearing of 0.1 eV. The PAW data and the cutoff, of 429 eV, are the defaults of the DFT code.", "The remaining notes are on the crystal's structure and ground state.", "The crystal lies 36 meV per atom above another structure of this formula, one built by analogy with a form of Ti₃NbAl₂, in space group P-3m1."]}, "run_times": {"this_property": ["r²SCAN single point (6 atoms, 495 k-points, spin-polarised): 50 s on 4 vCPUs (Intel Xeon).", "NumPy and SciPy, dipolar sum over the spin density: 6 s on 4 vCPUs (Intel Xeon).", "r²SCAN single point with force-theorem magnetic anisotropy, continued from the converged state (6 atoms, 495 k-points, 3,960-point k-mesh for the non-self-consistent bands, spin-polarised): 5.8 min on 4 vCPUs (Intel Xeon).", "Together these used 27 vCPU-minutes."]}}